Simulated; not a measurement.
{"formula": "K3Ta2AsS11", "space_group": "Cc", "property": "the gap in a hybrid that is tuned to an exact condition in this crystal", "method": {"name": "an optimally tuned hybrid, starting from the crystal as relaxed in r²SCAN", "program": "Our DFT code; Quantum ESPRESSO 7.5 and the patched development version 8.0dev_s227 for the tuning; Wannier90 4.0.3", "run_in": "an optimally tuned hybrid with spin–orbit coupling", "in_general": "It is a PBE-based variant of Wing et al.'s hybrid (arXiv:2012.03278). Exact exchange has a share 1/ε∞ at long range. At short range it is tuned until removing an electron from a valence Wannier function costs its level's depth. Elements beyond Ni bring spin–orbit coupling. On 16 simple solids' measured cells, ours missed measured gaps by 0.13 eV on average, 0.4 at worst, allowing for omitted zero-point motion. Quantum ESPRESSO gives the energies, Wannier90 the function, pydefect the images' term and our DFT code the bands. Our own scripts find the share and the function's level and spread, and take spin–orbit coupling and off-mesh edges from a simpler hybrid.", "caveats": ["With r²SCAN's permittivity in place of a hybrid's, this version's gaps lay 0.1 eV under the published method's on average in 16 solids, and 0.3 eV under at most."]}, "notes": ["The crystal as relaxed in r²SCAN was calculated, with no atom moved, in a hybrid based on PBE whose share of exact exchange changes smoothly with the distance between electrons, from one value to another, and is half-way at 1.3 Å. That distance, set by a range parameter of 0.2 per bohr, is held fixed. Quantum ESPRESSO and Wannier90 tuned the share, and our DFT code gave the bands.", "The share at short range was tuned on a Wannier function of the topmost isolated valence bands (30 per formula unit), the one whose mean level was highest in a first trial. Its centre is at S, and its spread is 2.24 Å².", "None of the solids behind this hybrid's stated error has an element beyond Ba, so its error here may be larger."], "values": {"band_gap_by_the_optimally_tuned_hybrid_in_eV": 3.32, "excess_of_the_least_direct_gap_over_the_band_gap_by_the_optimally_tuned_hybrid_in_eV": 0.07, "tuned_share_of_exact_exchange_at_short_range_in_%": 26.3, "spread_of_the_Wannier_function_that_it's_tuned_on_in_Å²": 2.24}, "structure": {"cell": {"a": 14.444, "b": 12.679, "c": 9.607, "beta": 99.81}, "sites": [["K", "4a", 0, 0.0661, 0], ["K", "4a", 0.1236, 0.413, 0.7592], ["K", "4a", 0.2455, 0.0709, 0.6598], ["Ta", "4a", 0.1998, 0.23, 0.2801], ["Ta", "4a", 0.3892, 0.2914, 0.098], ["As", "4a", 0.4626, 0.1496, 0.8344], ["S", "4a", 0.0368, 0.1667, 0.6865], ["S", "4a", 0.0974, 0.3024, 0.0721], ["S", "4a", 0.1176, 0.3488, 0.4263], ["S", "4a", 0.1327, 0.0803, 0.3324], ["S", "4a", 0.2048, 0.2047, 0.0263], ["S", "4a", 0.3028, 0.4562, 0.0386], ["S", "4a", 0.3077, 0.4066, 0.2444], ["S", "4a", 0.3315, 0.2506, 0.4795], ["S", "4a", 0.3668, 0.1666, 0.3103], ["S", "4a", 0.4001, 0.3104, 0.844], ["S", "4a", 0.4066, 0.0993, 0.0324]], "relaxed_in": "r²SCAN", "starting_structure": "a measured one from the Crystallography Open Database"}, "notes_on_the_results": {"notes": ["At long range the share is 20.6%, the inverse of the electronic permittivity, which by perturbation theory in r²SCAN is 4.85, the mean of the principal values 4.18, 4.32 and 6.04.", "In exact theory, taking an electron out of the highest filled level costs just that level's depth. A solid's bands are too spread out to show whether a hybrid obeys this, so it is asked of the function. In a cell of 34 atoms, with 0.45 eV added for the hole's periodic images, taking the electron out cost 0.05 eV more than the depth at a share of 24%, and 0.03 eV less than the depth at a share of 28%. A straight line through those gives the tuned share, 26.3%. An error of a tenth in the images' term would move that by 2.3 points.", "Band gap in the tuned hybrid, with spin–orbit coupling: 3.32 eV, indirect, from the zone-boundary point k = (1, 0, 0) to a point near k = (0.86, 0, −0.58). At their nearest, the two edges' k-points lie 0.28 Å⁻¹ apart. The least direct gap is 3.39 eV, at a point near k = (0.2, 0.8, −0.37). Without the coupling the band gap is 3.34 eV. The change that the coupling makes was found on a coarser k-mesh. Here k is in the reciprocal axes of the conventional cell."]}, "run_times": {"this_calculation": ["Our DFT code, r²SCAN DFPT permittivity and Born charges with their ground state (34 atoms, 24 k-points, further k-points of its own for the field's response): 2.2 min on 16 vCPUs (Intel Xeon).", "pydefect, image-charge correction: 2 s on 4 vCPUs (AMD EPYC).", "Our DFT code, PBE-based global hybrid single point with band energies, 2 runs (34 atoms): 5.0 min (12 k-points, bands at 6 k-points) and 6.2 min (9 k-points, bands at 8 k-points) on 32 vCPUs (AMD EPYC).", "Our DFT code, range-separated hybrid single point, 2 runs (34 atoms): 81 s (9 k-points) and 2.0 min (12 k-points) on 32 vCPUs (AMD EPYC).", "Our DFT code, r²SCAN+SOC single point with band energies (34 atoms, 8 k-points, with a search for the band edges over many further k-points): 55 s on 16 vCPUs (Intel Xeon).", "Our DFT code, PBE-based global hybrid+SOC single point with band energies (34 atoms, 9 k-points, bands at 3 k-points): 74 min on 8 vCPUs (AMD EPYC)."]}}